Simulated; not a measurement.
{"material": "amorphous SiO₂/largely crystalline HfO₂ with an oxide layer of 50% Rb and 50% Sr, at 10.9×10¹⁴ cations/cm²", "family": "thinner and thicker dipole layers between amorphous silica and largely crystalline hafnia", "design": {"dopant": "Rb", "codopant": "Sr", "share": 50, "cations": 12}, "added_cations_1e14_per_cm2": {"Rb": 5.44, "Sr": 5.44}, "method": "Learned potentials made this structure. NEP89 quenched the two films, and PET-MAD relaxed them, and then, with every mass set to 25 u, melted the middle of the stack at 5000 K, held it at 3200 K for 4.5 ps, cooled it to 1400 K in 9 ps and then to 100 K, and relaxed it. r²SCAN at 500 eV (PAW, Γ point, dipole correction) then relaxed it for up to 12 steps, towards 0.12 eV/Å. Atoms tagged 0 stayed where the potentials put them, and those tagged 2 moved as one body. The undoped stacks' and crystalline oxides' values were calculated beforehand in the DFT code, with the same PAW files. A threshold shift is the vacuum step of a blank, which is the same stack with a layer of HfO₂, less this stack's. The blank's layer has as many cations as this one. What HSE06 adds to the blank is taken from a blank with eight. No cell was tested for whether bonds still join the silica to the hafnia.", "check_against_measurements": "At this dose the method failed its check. With La, Al and Y, mean shifts from the blank were 0.37 V off, where predicting no shift gives 0.29, though the three came out in the measured order. From the stack with no layer, which wasn't the check's zero, they were 0.20 V off. The measured values were interpolated or scaled from other doses, and the other elements and quantities are unchecked at this one. No measured shift was compared for Rb. Measured with Sr alone, in other stacks: the most negative of five caps of unknown dose (Kirsch et al., Applied Physics Letters, 2008), whose shifts were 0.25 to 0.6 V in size (Sivasubramani et al., VLSI Symposium 2007).", "limits": "There is no silicon channel, gate metal or fixed charge, and the layer was put at the interface by hand. The potentials have no explicit long-range electrostatics. PET-MAD's energies favour large dipoles more than r²SCAN's do, so it probably exaggerates differences between layers. The slab's free faces can set its gap. The melt's height is fixed by an assumed volume for each oxide, which the added thickness mostly repeats.", "note": "This is one small glass. Its step scatters from glass to glass by 0.6 to 1.2 V, depending on the layer, so only the mean of many is a prediction. A state's shares are as the DFT code divides it among the atoms, and another division would give other shares.", "zero_of_the_shifts": "The blank only adds HfO₂ to HfO₂, which should shift nothing, yet its vacuum step lies 0.41 ± 0.05 V from that of the stack with no layer, for an unknown cause. So the zero of these shifts is unsure by about that much, and those from the blank were mostly more negative than the measured ones.", "threshold_shift_of_all_cells_V": {"mean": -2.36, "standard_error": 0.113, "cells": 120, "mean_from_the_stack_with_no_layer": -1.944}, "r2SCAN": {"vacuum_step_hafnia_less_silica_eV": 2.225, "slab_gap_eV": 2.019, "highest_filled_state_shares": {"O": 0.93, "Si": 0.0, "Hf": 0.03, "Sr": 0.03, "Rb": 0.0}, "lowest_empty_state_shares": {"O": 0.65, "Si": 0.3, "Hf": 0.0, "Sr": 0.01, "Rb": 0.05}, "threshold_shift_V": -4.163, "largest_force_left_eV_per_angstrom": 0.102, "dopants": {"Rb": {"effective_coordination_number": 5.2, "oxygen_bond_angstrom": 2.929, "share_of_its_oxygens_on_Si": 0.83, "share_of_its_oxygens_on_Hf": 0.17}, "Sr": {"effective_coordination_number": 4.42, "oxygen_bond_angstrom": 2.477, "share_of_its_oxygens_on_Si": 0.57, "share_of_its_oxygens_on_Hf": 0.48}}, "Si_O_Si_bridges": 42, "oxygens_on_one_Si": 12, "O_O_bonds": 0}, "structure_from_the_learned_potentials": {"cell_angstrom": [10.5, 10.5, 31.0], "elements": "O O Si O O O O Si O O O Si O O O Si O Si Si O O O O O O O Si O Si Si O O O Si O O Si O Si O Si O O O O Si O O Si O Si O O O O Si O O Si O O Si Si O O Si Si O Si Si O O O Hf O Hf O Hf Hf Hf Hf Hf O O O O O Hf O O O O O O O Hf O Hf O Hf O Hf O O Hf O Hf O Hf O O O Hf O O O O Hf O O O O O Hf O Hf Hf O O O Hf O Hf O O O O Hf O Hf O O O O O Sr O Sr O Sr Rb Sr O Rb O O Rb Sr Rb Rb Sr O Rb O O", "tags": "011101100111100111110100110110010101000001100110000011000111101100001101111222121222221211121211222122211122121111222122121211211211111122222121111111111111111111111", "positions_angstrom": [[8.967, 6.445, 8.492], [0.442, 2.485, 12.909], [7.067, 1.374, 15.024], [5.423, 6.34, 10.248], [9.405, 0.626, 8.378], [7.177, 6.077, 12.342], [9.11, 5.152, 10.617], [9.169, 3.607, 6.624], [5.308, 5.463, 5.665], [4.855, 8.357, 14.572], [9.962, 2.751, 18.077], [8.55, 3.262, 17.306], [2.004, 1.27, 11.167], [7.286, 8.563, 8.256], [1.901, 3.538, 7.905], [0.821, 2.414, 11.384], [8.078, 7.652, 10.704], [2.072, 4.384, 9.325], [9.602, 10.253, 9.746], [2.774, 9.514, 10.01], [4.008, 9.13, 7.745], [3.266, 5.399, 9.656], [6.119, 5.39, 8.097], [0.86, 5.498, 9.166], [4.506, 6.524, 12.719], [8.335, 0.246, 10.654], [3.455, 10.267, 8.741], [7.851, 2.727, 11.876], [1.854, 10.165, 11.226], [6.698, 5.622, 6.546], [3.082, 10.198, 5.583], [2.01, 9.384, 12.593], [2.336, 0.606, 7.917], [4.369, 6.838, 14.444], [7.866, 4.524, 6.198], [9.926, 2.209, 10.434], [9.377, 0.523, 6.752], [7.292, 7.122, 6.19], [1.704, 3.716, 6.303], [3.676, 7.601, 5.45], [1.979, 0.696, 6.322], [0.278, 10.042, 10.807], [5.523, 4.22, 12.094], [3.804, 6.419, 7.629], [4.608, 0.813, 9.263], [6.296, 2.833, 12.384], [7.086, 2.175, 9.457], [8.884, 2.026, 6.299], [8.414, 7.812, 9.167], [9.402, 3.874, 8.209], [4.685, 5.792, 8.82], [0.396, 0.261, 6.174], [1.62, 3.66, 10.684], [6.447, 2.572, 13.968], [2.661, 4.949, 5.74], [9.754, 5.168, 9.114], [0.123, 4.007, 5.941], [7.886, 0.276, 14.198], [8.292, 1.918, 10.541], [4.721, 3.468, 9.212], [5.186, 5.758, 15.297], [7.172, 8.71, 6.622], [8.625, 6.387, 11.637], [5.45, 1.815, 11.428], [8.358, 9.813, 6.253], [4.127, 9.036, 6.128], [3.829, 6.07, 6.047], [2.122, 2.226, 5.746], [5.633, 5.807, 11.8], [5.413, 2.172, 9.761], [5.762, 9.239, 5.956], [9.698, 8.776, 9.048], [2.301, 1.972, 20.131], [7.164, 3.043, 20.325], [7.174, 3.152, 18.199], [3.783, 9.416, 24.016], [0.282, 5.535, 25.496], [2.03, 1.58, 25.119], [3.765, 8.333, 19.689], [7.279, 4.172, 24.026], [5.572, 5.899, 21.364], [2.031, 6.832, 25.124], [9.021, 5.582, 23.544], [7.283, 7.98, 25.55], [9.019, 0.332, 23.532], [0.281, 7.978, 25.546], [1.944, 9.595, 19.916], [0.281, 4.169, 24.021], [0.297, 9.649, 21.938], [5.67, 7.076, 19.542], [7.244, 1.703, 21.91], [5.534, 8.302, 23.735], [7.504, 9.073, 17.998], [2.03, 5.581, 23.54], [0.291, 6.868, 21.82], [0.309, 8.235, 20.384], [7.278, 2.727, 25.548], [7.28, 9.418, 24.016], [9.028, 3.056, 23.732], [8.999, 5.728, 21.409], [9.03, 8.302, 23.732], [0.28, 9.417, 24.017], [7.275, 0.285, 25.49], [1.902, 7.096, 19.757], [7.364, 8.348, 19.809], [0.058, 1.608, 21.203], [9.027, 1.582, 25.118], [5.529, 3.056, 23.734], [1.904, 0.435, 21.366], [5.532, 5.584, 23.542], [3.756, 10.11, 21.862], [5.614, 4.455, 19.959], [0.324, 3.207, 20.025], [7.294, 9.585, 21.759], [3.782, 0.282, 25.489], [2.033, 3.053, 23.729], [0.281, 2.725, 25.541], [8.879, 0.455, 21.341], [5.528, 0.333, 23.53], [3.781, 7.977, 25.546], [7.256, 4.43, 21.932], [2.031, 8.302, 23.732], [9.171, 7.037, 19.784], [5.532, 6.831, 25.128], [3.666, 8.425, 17.816], [3.767, 3.386, 19.774], [5.529, 1.578, 25.119], [5.222, 1.898, 20.173], [8.068, 1.257, 19.66], [0.273, 0.285, 25.489], [5.653, 0.39, 21.46], [8.978, 4.127, 20.106], [2.074, 5.766, 21.382], [5.746, 0.928, 15.789], [5.486, 9.601, 19.912], [0.36, 4.348, 21.83], [7.278, 5.535, 25.506], [9.03, 6.833, 25.128], [3.778, 2.725, 25.548], [3.781, 4.169, 24.023], [2.028, 0.33, 23.536], [3.706, 4.397, 21.784], [3.781, 5.535, 25.498], [7.318, 6.913, 21.524], [9.307, 9.549, 19.897], [9.584, 0.155, 17.649], [3.817, 6.979, 21.425], [2.84, 9.182, 15.733], [0.589, 10.08, 15.884], [5.925, 5.265, 17.589], [7.428, 8.04, 15.444], [10.283, 0.242, 13.844], [8.614, 4.709, 16.663], [5.863, 9.545, 12.275], [1.895, 4.481, 19.743], [8.235, 2.045, 16.098], [9.092, 4.235, 14.066], [6.058, 0.631, 18.069], [1.007, 7.694, 7.301], [3.893, 3.215, 15.164], [1.806, 6.918, 12.478], [9.818, 6.731, 12.608], [1.47, 5.746, 17.282], [2.728, 6.779, 14.644], [3.958, 3.714, 17.906]]}, "structure_after_r2SCAN": {"cell_angstrom": [10.5, 10.5, 31.0], "elements": "O O Si O O O O Si O O O Si O O O Si O Si Si O O O O O O O Si O Si Si O O O Si O O Si O Si O Si O O O O Si O O Si O Si O O O O Si O O Si O O Si Si O O Si Si O Si Si O O O Hf O Hf O Hf Hf Hf Hf Hf O O O O O Hf O O O O O O O Hf O Hf O Hf O Hf O O Hf O Hf O Hf O O O Hf O O O O Hf O O O O O Hf O Hf Hf O O O Hf O Hf O O O O Hf O Hf O O O O O Sr O Sr O Sr Rb Sr O Rb O O Rb Sr Rb Rb Sr O Rb O O", "tags": "011101100111100111110100110110010101000001100110000011000111101100001101111222121222221211121211222122211122121111222122121211211211111122222121111111111111111111111", "positions_angstrom": [[8.967, 6.445, 8.492], [0.403, 2.373, 12.872], [6.721, 1.34, 14.828], [5.401, 6.428, 10.188], [9.405, 0.626, 8.378], [7.12, 6.08, 12.306], [9.097, 5.155, 10.61], [9.169, 3.607, 6.624], [5.308, 5.463, 5.665], [4.601, 8.242, 14.669], [9.449, 2.637, 17.873], [8.051, 3.174, 17.124], [1.973, 1.269, 11.048], [7.286, 8.563, 8.256], [1.901, 3.538, 7.905], [0.778, 2.383, 11.349], [8.077, 7.654, 10.696], [2.069, 4.371, 9.332], [9.561, 10.269, 9.757], [2.719, 9.499, 9.965], [4.008, 9.13, 7.745], [3.267, 5.38, 9.66], [6.119, 5.39, 8.097], [0.86, 5.498, 9.166], [4.427, 6.629, 12.598], [8.292, 0.271, 10.648], [3.455, 10.267, 8.741], [7.756, 2.787, 11.828], [1.821, 10.171, 11.199], [6.698, 5.622, 6.546], [3.082, 10.198, 5.583], [2.036, 9.385, 12.544], [2.336, 0.606, 7.917], [4.136, 6.752, 14.345], [7.866, 4.524, 6.198], [9.87, 2.225, 10.414], [9.377, 0.523, 6.752], [7.292, 7.122, 6.19], [1.704, 3.716, 6.303], [3.676, 7.601, 5.45], [1.979, 0.696, 6.322], [0.23, 10.048, 10.83], [5.43, 4.295, 11.917], [3.804, 6.419, 7.629], [4.608, 0.813, 9.263], [6.182, 2.924, 12.308], [7.058, 2.187, 9.411], [8.884, 2.026, 6.299], [8.414, 7.812, 9.167], [9.402, 3.874, 8.209], [4.685, 5.792, 8.82], [0.396, 0.261, 6.174], [1.568, 3.66, 10.682], [6.234, 2.672, 13.876], [2.661, 4.949, 5.74], [9.754, 5.168, 9.114], [0.123, 4.007, 5.941], [7.526, 0.293, 13.919], [8.233, 1.94, 10.534], [4.691, 3.47, 9.076], [4.894, 5.555, 15.061], [7.172, 8.71, 6.622], [8.579, 6.385, 11.636], [5.367, 1.892, 11.347], [8.358, 9.813, 6.253], [4.127, 9.036, 6.128], [3.829, 6.07, 6.047], [2.122, 2.226, 5.746], [5.572, 5.887, 11.745], [5.385, 2.201, 9.699], [5.762, 9.239, 5.956], [9.686, 8.791, 9.056], [1.717, 1.853, 19.903], [6.565, 2.92, 20.07], [6.629, 3.05, 17.931], [3.159, 9.286, 23.74], [-0.343, 5.405, 25.22], [1.406, 1.45, 24.843], [3.155, 8.174, 19.462], [6.654, 4.042, 23.75], [4.983, 5.77, 21.116], [1.407, 6.702, 24.848], [8.397, 5.452, 23.268], [6.659, 7.85, 25.274], [8.395, 0.202, 23.257], [-0.343, 7.848, 25.27], [1.308, 9.483, 19.591], [-0.344, 4.039, 23.745], [-0.308, 9.507, 21.661], [5.091, 6.952, 19.306], [6.622, 1.566, 21.625], [4.91, 8.172, 23.459], [6.947, 8.949, 17.737], [1.406, 5.451, 23.264], [-0.346, 6.732, 21.559], [-0.319, 8.088, 20.127], [6.654, 2.597, 25.272], [6.656, 9.288, 23.74], [8.403, 2.926, 23.456], [8.38, 5.601, 21.145], [8.406, 8.172, 23.456], [-0.344, 9.287, 23.741], [6.651, 0.155, 25.214], [1.282, 6.968, 19.543], [6.759, 8.23, 19.56], [-0.543, 1.455, 20.917], [8.402, 1.452, 24.842], [4.905, 2.926, 23.458], [1.283, 0.283, 21.086], [4.908, 5.454, 23.266], [3.135, 9.935, 21.558], [5.021, 4.326, 19.702], [-0.243, 3.087, 19.803], [6.65, 9.462, 21.45], [3.158, 0.152, 25.213], [1.408, 2.923, 23.453], [-0.343, 2.595, 25.265], [8.266, 0.331, 21.083], [4.904, 0.203, 23.254], [3.157, 7.847, 25.27], [6.638, 4.308, 21.658], [1.407, 8.172, 23.456], [8.541, 6.905, 19.509], [4.908, 6.701, 24.853], [3.006, 7.989, 17.588], [3.18, 3.268, 19.519], [4.905, 1.448, 24.843], [4.629, 1.77, 19.871], [7.49, 1.136, 19.377], [-0.351, 0.155, 25.213], [5.016, 0.252, 21.166], [8.382, 3.992, 19.856], [1.46, 5.633, 21.131], [5.339, 0.866, 15.455], [4.846, 9.501, 19.571], [-0.242, 4.218, 21.564], [6.654, 5.405, 25.23], [8.406, 6.703, 24.852], [3.154, 2.595, 25.272], [3.157, 4.039, 23.747], [1.404, 0.2, 23.26], [3.104, 4.272, 21.508], [3.157, 5.405, 25.222], [6.719, 6.802, 21.28], [8.688, 9.417, 19.657], [9.132, 0.039, 17.504], [3.218, 6.852, 21.146], [2.407, 9.026, 15.593], [0.114, 9.87, 15.68], [5.386, 5.166, 17.412], [7.296, 7.643, 15.405], [9.901, 0.139, 13.7], [8.133, 4.614, 16.461], [5.371, 9.645, 12.519], [1.315, 4.359, 19.484], [7.84, 1.917, 15.942], [9.101, 4.161, 14.073], [5.595, 0.526, 17.784], [1.137, 7.755, 7.5], [3.505, 3.078, 14.959], [1.707, 6.91, 12.279], [9.761, 6.73, 12.609], [1.276, 5.68, 17.073], [2.491, 6.655, 14.399], [3.372, 3.631, 17.644]]}, "run_times": ["melt and quench of 2 cells with the learned potential PET-MAD, 64 runs (165 atoms): 2,137 to 5,387 s each on 4 vCPUs (AMD EPYC, Intel Xeon).", "r²SCAN relaxation, 121 runs (165 atoms): 129 to 1,321 s each on 16 vCPUs (AMD EPYC, Intel Xeon).", "HSE06 single point, 4 runs (165 atoms): 450 to 978 s each on 16 vCPUs (AMD EPYC, Intel Xeon)."]}